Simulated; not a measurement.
{"formula": "KTlCoCl4", "space_group": "P2_1/m", "property": "orbital make-up of the electronic states", "method": {"name": "r²SCAN+U+rVV10 (U = 2.3 eV on Co), with Löwdin's projections of the states", "program": "our DFT code", "known_error": "In our tests on eleven compounds of Cr to Ni, VASP's U, which acts on other orbitals than our DFT code's, gave the d states 1 to 9 points more of the valence edge, in one made the lowest empty state another band's, and moved the d states' centre up by up to 0.4 eV and the anion's p down by up to 0.6 in the five where those were compared, while another choice of orbitals often changes a share by 10 to 60% of itself."}, "notes": ["Our DFT code projects the states on free atoms' orbitals, made orthogonal by Löwdin's method, and our own script averages over energy, so counts and shares are approximate.", "A shell's centre is the mean energy of the middle 80% of its filled states, over all its element's atoms, and its marks are the means around their 10% and 90% points. Its count includes its share of the bonds, so a formally empty shell has one too.", "Energies are from the valence-band top, and states are counted down to −12 eV, or −17 for K 3p, Tl 6s, Tl 6p and Cl 3p. A shell may have gaps between its marks, so its centre is a mean and needn't be a level. Weight in a distant band can pull a mark far out, and the centre too.", "The U lowers the filled states of the shell that it acts on and raises the empty ones, so these figures depend on its size.", "The shares of the highest filled and the lowest empty state are means over any states that are degenerate with them. Those within 0.3 eV can differ, since a flatter band nearby can outweigh that state.", "The rest of the states lies in shells that aren't named, such as most elements' outer s, or in no orbital, as between the atoms. Most metals' empty p shells aren't projected on, so their neighbours' counts and shares take in part of that weight.", "These states are calculated without spin–orbit coupling, which would split Tl 6p.", "The remaining notes are on the crystal's structure and ground state.", "In our tests on five chlorides and bromides, the gap in r²SCAN with a U was up to 1.5 eV too narrow.", "r²SCAN+U+rVV10 can choose the wrong magnetic order, or give one to a crystal that really has none."], "caution": "The crystal's structure or ground state is in some doubt; see the notes after the results.", "structure": {"cell": {"a": 6.647, "b": 6.922, "c": 8.994, "beta": 110.65}, "sites": [["K", "2e", 0.1918, 0.25, 0.4139], ["Tl", "2e", 0.3188, 0.25, 0.969], ["Co", "2e", 0.7115, 0.25, 0.7827], ["Cl", "2e", 0.8835, 0.25, 0.0527], ["Cl", "2e", 0.9376, 0.25, 0.6447], ["Cl", "4f", 0.5133, 0.494, 0.2877]], "relaxed_in": "r²SCAN+U+rVV10 (U = 2.3 eV on Co)", "starting_structure": "a calculated one from the Alexandria database"}, "values": {"filled_shells": {"K 3p": {"electrons_per_atom": 6.0, "centre_eV": -12.0, "lower_mark_eV": -12.0, "upper_mark_eV": -12.0}, "Tl 6s": {"electrons_per_atom": 1.9, "centre_eV": -3.02, "lower_mark_eV": -4.7, "upper_mark_eV": -0.3}, "Tl 6p": {"electrons_per_atom": 0.8, "centre_eV": null, "lower_mark_eV": null, "upper_mark_eV": -1.2}, "Co 3d": {"electrons_per_atom": 7.2, "centre_eV": -2.96, "lower_mark_eV": -4.8, "upper_mark_eV": -0.5}, "Cl 3p": {"electrons_per_atom": 5.6, "centre_eV": -1.93, "lower_mark_eV": -3.8, "upper_mark_eV": -0.7}}, "shares_within_0.3_eV_of_the_valence_band_top_percent": {"Cl 3p": 57, "Co 3d": 26, "Tl 6s": 15, "Tl 6p": 1, "the rest": 1}, "shares_within_0.3_eV_of_the_conduction_band_bottom_percent": {"Co 3d": 82, "Cl 3p": 11, "Tl 6p": 2, "the rest": 5}, "shares_of_the_highest_filled_state_percent": {"Cl 3p": 60, "Co 3d": 20, "Tl 6s": 18, "Tl 6p": 1, "the rest": 1}, "shares_of_the_lowest_empty_state_percent": {"Co 3d": 80, "Cl 3p": 10, "Tl 6p": 4, "the rest": 6}}, "ground_state": {"method": "r²SCAN+U+rVV10", "program": "our DFT code", "energy_above_hull_meV_per_atom": 16, "magnetic_order": "antiferromagnetic"}, "notes_on_the_results": {"notes": ["Part of Tl 6p lies far down, among the s bands, which pull its lower mark down to −14.4 eV, and can pull its centre too, which comes out at −4.72 eV, so neither is given as a value.", "The highest energy at which K 3p holds most of the states is −11.95 eV, and the next band begins 2.25 eV above that.", "The remaining notes are on the crystal's structure and ground state.", "The electrons with a U may settle in several states, and this is the lowest that a search found in this cell."]}, "run_times": {"this_property": ["Our DFT code, r²SCAN+U+rVV10 single point with density of states (28 atoms, 3×3×3 k-mesh, 252-point k-mesh for the density of states, spin-polarised): 4.7 min on 16 vCPUs (Intel Xeon)."]}}